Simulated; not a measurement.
{"formula": "ZnF2", "space_group": "P4_2/mnm", "property": "point defect", "of": {"defect": "Li on Zn's site"}, "method": {"name": "r²SCAN supercell at one k-point, searched from several starting structures in PBEsol, corrected for its size, and set against HSE06's band edges", "program": "VASP 6.6.1, with our DFT code for the band edges and the permittivity, and pydefect 0.10.1 for the correction", "known_error": "Twenty-four acceptors' levels were 0.26 eV from measured ones on average, and mostly too deep; formation energies were 0.5 eV off for Schottky and Frenkel pairs, nearly all in halides, and a like calculation of neutral oxygen vacancies was 0.8 eV off."}, "notes": ["Charges from +1 to −1 were calculated, in a supercell of 78 atoms whose images lie 9.9 Å apart. There, at one mean-value k-point, away from Γ, VASP relaxed eight defect structures with PBEsol, and then, with r²SCAN, the best at each charge that the defect held. A relaxation stops, often at its first step in the second functional, once it is predicted to gain under 4 meV more in the first or 8 meV in the second, and that gain is counted. One that runs out of steps may have up to 50 meV left. The size correction (after Kumagai and Oba) uses a static permittivity of 6.4 to 8.1 by axis.", "Only the nearest neighbours are listed, so longer bonds may be left out.", "The remaining notes are on the crystal's structure and ground state.", "The gap of a halide in r²SCAN is typically 25 to 35% too narrow, by our tests."], "caution": "Some of these results are doubtful; see the notes after them.", "structure": {"cell": {"a": 4.703, "c": 3.127}, "sites": [["Zn", "2a", 0, 0, 0], ["F", "4f", 0.3032, 0.3032, 0]], "relaxed_in": "r²SCAN", "starting_structure": "a measured one from the Crystallography Open Database"}, "values": {"stable_charges": null, "transition_levels": null, "formation_energy_with_fermi_level_at_valence_band_top_eV": null, "formation_energy_with_fermi_level_in_mid_gap_eV": null}, "ground_state": {"method": "r²SCAN", "program": "our DFT code", "energy_above_hull_meV_per_atom": 0, "magnetic_order": "none"}, "notes_on_the_results": {"notes": ["The band edges are HSE06's, by our DFT code, 6.2 eV apart. Aligned by the mean electrostatic potential, HSE06's valence-band top lies 1.40 eV below r²SCAN's, and its conduction-band bottom 0.54 eV above r²SCAN's, whose gap is 4.22 eV with the supercell's settings. Unless it is said below, a deep level stays put while those edges move, so its depth changes by that edge's shift.", "The defect's levels aren't settled, since at a charge of +1 a run didn't finish or didn't settle.", "The study goes on without counting those runs of the defect, so none of the numbers below is settled. That leaves no calculated state at a charge of +1, though one there may be stable. It may lie far lower, so any formation energy below may be far too high, and any charge beyond those that were calculated is a guess. As the Fermi level rises through the gap, the defect's charge goes from 0 to −1. (0/−1) lies 1.67 eV above the valence-band top and 4.48 eV below the conduction-band bottom: its hole traps itself on a single Zn (one with 6 F neighbours). That comes from the closed shell's own orbital, counted from the band edge, which avoids the self-interaction that spreads such a carrier. This level moves with that edge, so HSE06's shift is no part of its depth.", "At a charge of −1, it has 6 F at 1.99 to 2.05 Å, where Zn had 6 F at 2.03 Å. At a charge of 0 the defect has the trapped hole. 57% of its orbital is on one Zn, with 37% in all on four F nearby. The Zn's 6 bonds to F, of 1.99 to 2.08 Å, shorten by between 0.01 and 0.19 Å.", "Formation energy, not settled: −0.50 eV with the Fermi level in mid-gap (0.90 eV at the valence-band top and −3.58 eV at the conduction-band bottom), under the conditions of growth that favour the defect most, with chemical potentials, counted from the elements at 0 K, of −5.25 eV for Li and −5.59 eV for Zn, in equilibrium with F₂ gas at 1000 K and 1 bar and solid LiF from the Materials Project. Where the energy is below zero, the defect would form until it had moved the Fermi level.", "At a charge of 0 the defect can capture an electron from the conduction-band bottom, which frees 4.48 eV. Its luminescence isn't settled, since its levels aren't, so these numbers are only for information. The atoms then move, by 2.3 amu^½ Å in mass-weighted distance, and give 1.46 eV to phonons, so the emission peaks at 3.02 eV. Of that relaxation, 0.47 eV is the correction for the cell's size, mostly for the ions' polarisation beyond it. The motion and its forces are only those within the cell. By the forces that set off that motion, the phonons' mean energy is 62 meV, and so the Huang–Rhys factor is 23. That makes the band 0.71 eV wide at half its height in the cold, and 0.78 eV at 300 K. The two states' parabolas cross 1.6 eV up, which is the classical barrier to capture without light. Any error in HSE06's gap passes into these energies.", "At a charge of +1 at least one starting structure didn't settle, or rearranged the whole cell, and is left out."]}, "run_times": {"this_property": ["Our DFT code, r²SCAN single point (6 atoms, 128 k-points): 5 s on 4 vCPUs (AMD EPYC).", "Our DFT code, HSE06 single point with band energies (6 atoms, 64 k-points, bands at 2 k-points): 11 s on 16 vCPUs (AMD EPYC).", "Our DFT code, r²SCAN single point with band energies (6 atoms, 250 k-points, bands at 4 k-points): 6 s on 4 vCPUs (AMD EPYC).", "Our DFT code, r²SCAN DFPT Γ-point phonons, permittivity and Born charges with their ground state (6 atoms, 128 k-points, further k-points of its own for the field's response): 23 s on 4 vCPUs (AMD EPYC).", "pydefect, finite-size charge corrections, 13 runs: 2 to 3 s each on 4 vCPUs (AMD EPYC), summing to 28 s.", "Its runs, timed or not, include those on the perfect crystal, and any on an element, but not those behind its hull of competing phases."]}}